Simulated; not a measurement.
{"formula": "Li4Sc3PaS8", "space_group": "R-3m", "property": "Bader charges", "method": {"name": "r²SCAN, with Bader's analysis of the density", "program": "our DFT code", "known_error": "In our tests on over 100 crystals, our DFT code's and VASP's mean charges of an element differed by 0.01 e in the median, and by about 0.3 e at most, in perchlorates, where our DFT code's match a calculation with all the electrons."}, "notes": ["Sites are numbered by element in the order of the structure's list, and are given only where an element's atoms differ by 0.05 e or more.", "A Bader charge is not an oxidation state: in a salt it's usually smaller, and in an alloy it also counts how the atoms share the space.", "Our own script averages the atoms' charges, and gives any maximum of the density on a bond between two like atoms of a non-metal or metalloid to those atoms.", "Electrons between the atoms, as in an electride, count as an atom's unless the density has a maximum there.", "The values leave out spin–orbit coupling.", "The remaining notes are on the crystal's structure and ground state.", "Few compounds of Pa have been made, so a missing competing phase is likelier than usual.", "A partly filled 5f shell has several states in r²SCAN, and a calculation can end in one that is up to 0.1 eV per atom above the lowest, with another gap and another ranking of the magnetic orders.", "r²SCAN can give a metal moments that are too large, or that the real one lacks, and can choose the wrong order."], "caution": "The crystal's structure or ground state is in some doubt; see the notes after the results.", "values": {"mean_charges_e": {"Li": 0.91, "Sc": 1.82, "Pa": 2.14, "S": -1.4}, "charges_of_unlike_sites_e": {"S1": -1.45, "S2": -1.39}, "mean_basin_volumes_Å3": {"Li": 3.8, "Sc": 10.4, "Pa": 19.5, "S": 29.2}}, "structure": {"cell": {"a": 7.508, "c": 18.371}, "sites": [["Li", "3a", 0, 0, 0], ["Li", "9e", 0.5, 0, 0], ["Sc", "9d", 0.5, 0, 0.5], ["Pa", "3b", 0, 0, 0.5], ["S", "6c", 0, 0, 0.2461], ["S", "18h", 0.1609, 0.8391, 0.0838]], "relaxed_in": "r²SCAN", "starting_structure": "a calculated one from the Alexandria database"}, "ground_state": {"method": "r²SCAN", "program": "our DFT code", "energy_above_hull_meV_per_atom": 37, "magnetic_order": "antiferromagnetic"}, "notes_on_the_results": {"notes": ["The remaining notes are on the crystal's structure and ground state.", "The ground state's moments on protactinium are the spins alone, without the orbital moments that spin–orbit coupling brings. The real moments on protactinium, and their order, may be quite different, or they may vanish.", "The ground state's Fermi level lies about 0.4 eV above a gap of about 2.1 eV, with 4 electrons between them for every 32 atoms. r²SCAN puts the filled 5f levels of protactinium too high and the empty ones too low, which can close a gap."]}, "run_times": {"this_property": ["Our DFT code, r²SCAN single point with Bader charges (32 atoms, 378 k-points, spin-polarised): 79 s on 16 vCPUs (AMD EPYC)."]}}